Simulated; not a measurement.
{"formula": "K2Y2SnS6", "space_group": "C2/m", "property": "electric field gradients and quadrupole couplings", "method": {"name": "r²SCAN+rVV10", "program": "dft", "known_error": "In our tests on 74 crystals, 83 quadrupole couplings of various elements lay typically 10% from the measured ones, and within 25% four times in five, though small ones can be far off."}, "notes": ["The gradients are for atoms at rest. Vzz is the tensor's principal value of largest size. A coupling is the size of eQVzz/h, for the isotope's tabulated quadrupole moment Q (Stone, IAEA, INDC(NDS)-0833, 2021). A site's number counts its element's sites in the structure's order.", "Spin–orbit coupling is left out, which can move the gradients at and beside Sn. In our tests it moved some heavy elements' by next to nothing, and Bi's in Bi₂Se₃ by over half.", "The remaining notes are on the crystal's structure and ground state.", "The gap in r²SCAN+rVV10 is typically 20 to 30% too narrow, by our tests."], "values": {"sites": {"K": {"Vzz_1e21_V_per_m2": -1.95, "asymmetry": 0.1, "Vzz_axis": "at 36° to its shortest bond (to S)", "isotope": "39K", "quadrupole_coupling_size_MHz": 2.85, "highest_NQR_line_MHz": 1.43}, "Y": {"Vzz_1e21_V_per_m2": 2.58, "asymmetry": 0.03}, "Sn": {"Vzz_1e21_V_per_m2": -3.42, "asymmetry": 0.28}, "S1": {"Vzz_1e21_V_per_m2": 9.15, "asymmetry": 0.01, "isotope": "33S", "quadrupole_coupling_size_MHz": 15.4, "highest_NQR_line_MHz": 7.68}, "S2": {"Vzz_1e21_V_per_m2": 8.32, "asymmetry": 0.06, "isotope": "33S", "quadrupole_coupling_size_MHz": 14.0, "highest_NQR_line_MHz": 6.99}}}, "structure": {"cell": {"a": 6.79, "b": 11.692, "c": 7.788, "beta": 107.26}, "sites": [["K", "4g", 0, 0.1707, 0], ["Y", "4h", 0, 0.3329, 0.5], ["Sn", "2c", 0, 0, 0.5], ["S", "4i", 0.2454, 0, 0.3044], ["S", "8j", 0.2268, 0.1587, 0.6983]], "relaxed_in": "r²SCAN+rVV10", "starting_structure": "a calculated one from the Alexandria database"}, "ground_state": {"method": "r²SCAN+rVV10", "program": "dft", "energy_above_hull_meV_per_atom": 37, "magnetic_order": "none"}, "run_times": {"this_property": ["r²SCAN+rVV10 single point with electric field gradients (11 atoms, 180 k-points): 11 s on 16 vCPUs (Intel Xeon)."]}}